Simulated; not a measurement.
{"formula": "LaInAs", "space_group": "P4/nmm", "property": "orbital make-up of the electronic states", "method": {"name": "r²SCAN+rVV10, with Löwdin's projections of the states", "program": "our DFT code", "known_error": "In our tests on 61 crystals, our DFT code and VASP agreed within 0.05 eV on a centre and 1 point on a share nine times in ten, but another choice of orbitals often changes a share by 10 to 60% of itself, and typically moves a centre by 0.1 eV, or by 0.3 for an early metal's d and 0.7 for a metal's p."}, "notes": ["Our DFT code projects the states on free atoms' orbitals, made orthogonal by Löwdin's method, and our own script averages over energy, so counts and shares are approximate.", "A shell's centre is the mean energy of the middle 80% of its filled states, over all its element's atoms, and its marks are the means around their 10% and 90% points. Its count includes its share of the bonds, so a formally empty shell has one too.", "Energies are from the Fermi level, and states are counted down to −12 eV, or −17 for La 5d, In 5s, In 5p, As 4s and As 4p. A shell may have gaps between its marks, so its centre is a mean and needn't be a level. Weight in a distant band can pull a mark far out, and the centre too.", "Densities of states are of both spins, and are converged to about 5%, except beside narrow peaks and in dips. Those at the Fermi level are averaged over about 0.1 eV, so beside a steep edge they take in its tail.", "The rest of the states lies in shells that aren't named, such as most elements' outer s, or in no orbital, as between the atoms. Most metals' empty p shells aren't projected on, so their neighbours' counts and shares take in part of that weight.", "The d shell of La is wide enough to take in part of the neighbours' states, so its weight in the filled states and at the Fermi level can be too high.", "The f shell of La is empty in the free atom, so its count is mixed in from other states, and its weight in the filled states and at the Fermi level depends much on the projection.", "These states are calculated without spin–orbit coupling, which would split In 5p."], "values": {"filled_shells": {"La 5d": {"electrons_per_atom": 2.0, "centre_eV": null, "lower_mark_eV": null, "upper_mark_eV": -0.9}, "La 4f": {"electrons_per_atom": 0.2, "centre_eV": -1.96, "lower_mark_eV": -5.0, "upper_mark_eV": -0.4}, "In 5s": {"electrons_per_atom": 1.2, "centre_eV": -5.38, "lower_mark_eV": -8.4, "upper_mark_eV": -1.6}, "In 5p": {"electrons_per_atom": 1.8, "centre_eV": null, "lower_mark_eV": null, "upper_mark_eV": -0.7}, "As 4s": {"electrons_per_atom": 1.5, "centre_eV": -10.89, "lower_mark_eV": -11.2, "upper_mark_eV": -9.3}, "As 4p": {"electrons_per_atom": 3.7, "centre_eV": -2.78, "lower_mark_eV": -4.4, "upper_mark_eV": -1.8}}, "states_at_the_fermi_level_per_eV_per_atom": 0.3, "mean_states_per_eV_per_atom_in_ranges_from_the_fermi_level": {"−1.5 to 0 eV": 0.23, "−0.3 to 0 eV": 0.25, "0 to 0.3 eV": 0.36, "0 to 1.5 eV": 0.68}, "shares_at_the_fermi_level_percent": {"La 5d": 41, "In 5p": 34, "La 4f": 8, "As 4p": 7, "In 5s": 6, "As 4s": 1, "the rest": 3}, "states_at_the_fermi_level_per_eV_per_atom_of_its_element": {"La 5d": 0.37, "La 4f": 0.072, "In 5s": 0.057, "In 5p": 0.3, "As 4s": 0.007, "As 4p": 0.066}}, "structure": {"origin_choice": 2, "cell": {"a": 4.341, "c": 8.977}, "sites": [["La", "2c", 0.25, 0.25, 0.1749], ["In", "2c", 0.25, 0.25, 0.5428], ["As", "2c", 0.25, 0.25, 0.8399]], "relaxed_in": "r²SCAN+rVV10", "starting_structure": "a calculated one from the Alexandria database"}, "ground_state": {"method": "r²SCAN+rVV10", "program": "our DFT code", "energy_above_hull_meV_per_atom": 54, "magnetic_order": "none"}, "notes_on_the_results": {"notes": ["Part of La 5d lies far down, among the s bands, which pull its lower mark down to −8.8 eV, and can pull its centre too, which comes out at −3.02 eV, so neither is given as a value.", "Part of In 5p lies far down, among the s bands, which pull its lower mark down to −8.1 eV, and can pull its centre too, which comes out at −3.12 eV, so neither is given as a value.", "Within 1.5 eV of the Fermi level the density of states, per eV and atom and averaged over about 0.1 eV, is highest (1.33) at the upper end of that range. Within 1.5 eV of the Fermi level it is lowest (0.20) at −0.60 eV."]}, "run_times": {"this_property": ["Our DFT code, r²SCAN+rVV10 single point with density of states (6 atoms, 256 k-points, 1,800-point k-mesh for the density of states): 10 s on 16 vCPUs (AMD EPYC)."]}}